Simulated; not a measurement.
{"material": "amorphous Ge₂₂In₁₄S₅₈Se₆", "family": "infrared chalcogenide glasses", "design": {"base": "S", "second": "Se", "second_percent": 6, "third": "Ge", "third_percent": 22, "fourth": "In", "fourth_percent": 14}, "nominal_atomic_percent": {"Ge": 22.0, "In": 14.0, "S": 58.0, "Se": 6.0}, "method": "One cell of this glass, which learned potentials quenched from the melt and DFT then relaxed. One cell's values scatter about the glass's. The melts were cooled under a load, which was chosen to bring six trial glasses near their measured densities. So fast a quench leaves more disorder than a real glass has, and the composition may really crystallise or unmix. VASP then calculated the cells in r²SCAN+rVV10 at one k-point, without spin. A cell counts as relaxed if no force is over 0.15 eV/Å. A learned potential proposes how the ions follow a strain or a field, and directions in which it slides are pinned. That can leave one cell's modulus a fifth too high. The moduli are Voigt's averages, an upper bound. Neighbours are counted within 0.4 Å of the sum of their covalent radii but not across four-membered rings, and their means are over the atoms. The mean bond length averages each kind of bond's median. The formation energy is from the elements' crystals and molecules, whose runs had their own cutoff and k-meshes, with no correction. The electrons' responses are plain r²SCAN's. The spectrum is of independent electrons on a finer mesh, with the empty bands raised by HSE06's shift. Tauc's line is fitted where α is 100,000 to 400,000 per cm. The index is at 1550 nm, from that spectrum alone. The index leaves out the defects' absorption, below the Tauc gap or under 0.25 eV in r²SCAN. A nearly gapless cell's index can be a fifth from the others'.", "check_against_measurements": {"summary": "Against measurements on chalcogenide films and glasses, this method's mean error, and its root-mean-square error in a change, were: density 3% low and 4% (32 cases, and 1 with no value); Young's modulus 14% low and 20% (32 cases); index 7% high and 11% (18 cases); dielectric constant κ 4% high and 24% (8 cases, and 2 with no value); Tauc gap 22% low and 29% (27 cases). Over amorphous materials of all sorts, they were 1% high and 2% for 50 bond lengths, and 1% high and 13% for 53 coordination numbers. Between like materials the Tauc gap did no better than predicting no change. There were too few cases to judge dielectric constant κ. No formation energy or thermal conductivity was compared.", "properties": {"density": {"bar": "met", "least_change_taken_as_resolved": "10%"}, "Young's modulus": {"bar": "missed, with an error in a change of 20%, against a bar of 13% and 44% for predicting no change", "least_change_taken_as_resolved": "22%"}, "refractive index": {"bar": "missed, with an error in a change of 11%, against a bar of 3.5% and 22% for predicting no change", "least_change_taken_as_resolved": "13%"}, "mean bond length": {"bar": "missed, with an error in a change of 2.7% among films, against a bar of 2% and 22% for predicting no change", "least_change_taken_as_resolved": "4%"}, "mean coordination number": {"bar": "missed, with an error in a change of 13% (15% among films), against a bar of 10% and 69% for predicting no change", "least_change_taken_as_resolved": "17%"}}, "failed": {"Tauc gap, between like materials": "an error in a change of 29%, against a bar of 9% and 24% for predicting no change"}}, "atoms_in_the_cell": {"Ge": 22, "In": 14, "S": 58, "Se": 6}, "density_g_per_cm3": 3.532, "youngs_modulus_gpa": 26.898, "mean_coordination": 2.92, "mean_bond_length_angstrom": 2.375, "formation_energy_ev_per_atom": -0.373, "static_dielectric_constant": 10.743, "refractive_index": 2.307, "tauc_gap_ev": 2.254, "bulk_modulus_gpa": 22.0, "shear_modulus_gpa": 10.376, "electronic_dielectric_constant": 5.467, "hse06_gap_between_levels_at_gamma_ev": 1.936, "failures": [], "structure_from_the_learned_potential": {"cubic_cell_side_angstrom": 13.683, "positions_angstrom": {"Ge": [[7.37, 0.347, 11.597], [4.401, 8.101, 11.78], [5.376, 7.669, 1.001], [4.333, 10.046, 9.006], [6.314, 8.777, 6.747], [2.94, 5.433, 10.174], [1.835, 11.826, 2.929], [13.329, 1.115, 8.92], [0.401, 4.175, 7.809], [10.554, 2.883, 1.624], [12.717, 4.916, 13.6], [5.42, 13.005, 3.149], [3.75, 2.119, 5.933], [8.35, 5.73, 6.804], [5.353, 3.431, 12.421], [13.228, 11.397, 8.352], [10.696, 7.737, 8.316], [9.644, 11.183, 12.969], [8.526, 0.813, 3.889], [7.527, 11.035, 10.107], [11.103, 6.759, 12.083], [8.267, 11.269, 2.516]], "In": [[13.089, 12.879, 11.736], [0.323, 7.455, 9.198], [3.257, 12.241, 6.326], [2.362, 8.175, 2.937], [13.594, 9.211, 5.783], [2.451, 4.069, 0.926], [10.135, 0.114, 9.435], [12.573, 10.858, 2.015], [9.912, 8.809, 4.966], [8.057, 5.319, 0.033], [10.956, 3.516, 6.981], [1.268, 4.796, 4.153], [0.303, 1.352, 0.983], [6.586, 13.458, 6.994]], "S": [[12.225, 4.417, 8.931], [11.906, 11.053, 13.255], [6.442, 9.23, 9.351], [9.817, 9.48, 7.392], [6.866, 6.368, 1.914], [2.194, 10.644, 4.778], [1.374, 6.049, 2.015], [1.343, 10.107, 1.529], [0.955, 12.976, 9.117], [4.685, 8.815, 2.773], [5.493, 12.008, 5.174], [11.599, 1.198, 0.683], [1.029, 9.714, 8.332], [6.391, 1.331, 3.304], [11.252, 4.555, 11.956], [11.847, 4.669, 1.95], [7.953, 10.112, 4.329], [5.888, 1.28, 12.913], [1.587, 2.541, 2.716], [12.515, 7.177, 7.1], [8.532, 3.514, 6.903], [13.335, 3.736, 5.74], [2.204, 0.673, 5.59], [8.788, 0.12, 5.933], [4.802, 3.728, 0.865], [3.507, 7.016, 13.502], [5.338, 1.895, 7.378], [3.934, 8.91, 7.181], [11.642, 11.595, 9.914], [0.68, 3.551, 12.956], [9.21, 6.236, 8.856], [12.119, 1.347, 10.797], [9.604, 13.035, 2.571], [13.587, 12.925, 3.006], [1.411, 2.405, 8.646], [1.282, 6.429, 11.225], [9.134, 9.983, 11.175], [11.743, 8.139, 10.328], [3.256, 9.86, 10.952], [1.537, 7.364, 5.133], [12.817, 7.158, 13.465], [8.2, 1.604, 9.999], [12.045, 9.041, 3.625], [9.325, 13.358, 12.605], [6.869, 4.733, 11.629], [8.318, 12.108, 8.349], [6.176, 8.818, 12.908], [6.13, 12.184, 11.326], [9.155, 7.328, 12.747], [1.32, 13.4, 13.107], [9.113, 9.885, 1.019], [12.608, 11.488, 6.283], [6.325, 11.772, 1.579], [4.342, 12.257, 8.537], [3.382, 13.282, 2.246], [4.724, 6.734, 10.026], [2.069, 5.684, 7.98], [8.712, 2.999, 0.49]], "Se": [[11.612, 0.875, 7.273], [3.525, 3.23, 10.857], [6.1, 6.329, 6.773], [9.693, 6.237, 4.937], [3.711, 4.233, 5.11], [9.906, 2.719, 3.905]]}}, "structure_relaxed_by_dft": {"cubic_cell_side_angstrom": 13.758, "positions_angstrom": {"Ge": [[7.399, 0.371, 11.673], [4.43, 8.131, 11.835], [5.398, 7.716, 0.987], [4.393, 10.118, 9.068], [6.353, 8.834, 6.79], [2.959, 5.468, 10.224], [1.84, 11.888, 2.937], [13.383, 1.126, 8.982], [0.426, 4.193, 7.866], [10.595, 2.869, 1.62], [12.766, 4.913, 13.673], [5.441, 13.052, 3.183], [3.777, 2.113, 5.957], [8.426, 5.76, 6.857], [5.385, 3.462, 12.481], [13.278, 11.471, 8.394], [10.78, 7.783, 8.372], [9.683, 11.242, 13.045], [8.574, 0.799, 3.907], [7.593, 11.118, 10.177], [11.156, 6.778, 12.137], [8.312, 11.311, 2.54]], "In": [[13.148, 12.963, 11.795], [0.328, 7.474, 9.217], [3.253, 12.282, 6.394], [2.352, 8.222, 2.937], [13.684, 9.295, 5.815], [2.451, 4.111, 0.919], [10.185, 0.136, 9.522], [12.629, 10.94, 2.028], [10.002, 8.868, 5.019], [8.108, 5.347, 0.015], [11.037, 3.576, 7.029], [1.294, 4.848, 4.188], [0.31, 1.349, 0.998], [6.604, 13.502, 7.031]], "S": [[12.327, 4.498, 8.986], [11.952, 11.138, 13.332], [6.496, 9.305, 9.423], [9.875, 9.533, 7.461], [6.903, 6.428, 1.908], [2.203, 10.691, 4.792], [1.333, 6.092, 2.023], [1.342, 10.178, 1.524], [0.937, 13.049, 9.184], [4.706, 8.847, 2.773], [5.502, 12.041, 5.207], [11.657, 1.198, 0.655], [1.025, 9.789, 8.341], [6.43, 1.305, 3.33], [11.27, 4.568, 12.04], [11.895, 4.659, 1.955], [7.996, 10.145, 4.358], [5.901, 1.298, 12.993], [1.603, 2.571, 2.737], [12.583, 7.232, 7.118], [8.586, 3.539, 6.953], [13.429, 3.745, 5.794], [2.228, 0.666, 5.598], [8.82, 0.095, 5.954], [4.835, 3.781, 0.857], [3.517, 7.062, 13.562], [5.367, 1.906, 7.407], [3.969, 9.004, 7.224], [11.701, 11.657, 9.978], [0.659, 3.561, 13.018], [9.291, 6.267, 8.911], [12.174, 1.377, 10.863], [9.644, 13.09, 2.566], [13.675, 13.015, 3.017], [1.41, 2.405, 8.707], [1.289, 6.454, 11.265], [9.191, 10.04, 11.243], [11.826, 8.169, 10.387], [3.285, 9.898, 10.998], [1.546, 7.396, 5.163], [12.872, 7.159, 13.533], [8.223, 1.63, 10.072], [12.131, 9.088, 3.646], [9.374, 13.422, 12.649], [6.905, 4.756, 11.671], [8.383, 12.2, 8.424], [6.21, 8.855, 12.955], [6.181, 12.261, 11.398], [9.205, 7.378, 12.781], [1.335, 13.491, 13.149], [9.16, 9.933, 1.026], [12.679, 11.586, 6.313], [6.351, 11.799, 1.617], [4.377, 12.337, 8.613], [3.41, 13.345, 2.268], [4.757, 6.769, 10.069], [2.115, 5.707, 8.024], [8.751, 2.997, 0.476]], "Se": [[11.651, 0.915, 7.332], [3.541, 3.258, 10.937], [6.175, 6.385, 6.823], [9.8, 6.263, 5.008], [3.741, 4.237, 5.162], [9.961, 2.698, 3.908]]}}, "run_times": ["melt and quench on a learned NEP in LAMMPS, and an anneal on PET-MAD-S 1.6, 6 runs (100 atoms): 840 to 1,149 s each on 4 vCPUs (Intel Xeon).", "r²SCAN+rVV10 relaxation in VASP, 6 runs (100 atoms): 247 to 1,306 s each on 16 vCPUs (AMD EPYC, Intel Xeon).", "r²SCAN response to a field in VASP, 4 runs (100 atoms): 1,558 to 1,965 s each on 16 vCPUs (AMD EPYC, Intel Xeon).", "r²SCAN+rVV10 force constants in VASP, 4 runs (100 atoms): 613 to 1,345 s each on 16 vCPUs (AMD EPYC, Intel Xeon).", "r²SCAN+rVV10 elastic constants in VASP, 6 runs (100 atoms): 723 to 2,601 s each on 16 vCPUs (AMD EPYC, Intel Xeon).", "HSE06 levels in VASP, 4 runs (100 atoms): 135 to 199 s each on 16 vCPUs (AMD EPYC, Intel Xeon).", "r²SCAN optical spectrum in VASP, 4 runs (100 atoms): 412 to 691 s each on 16 vCPUs (AMD EPYC, Intel Xeon)."]}